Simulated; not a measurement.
{"formula": "Mg4In4Sn5", "space_group": "I4/m", "property": "electric field gradients and quadrupole couplings", "method": {"name": "r²SCAN", "program": "dft", "known_error": "In our tests on 74 crystals, 83 quadrupole couplings of various elements lay typically 10% from the measured ones, and within 25% four times in five, though small ones can be far off."}, "notes": ["The gradients are for atoms at rest. Vzz is the tensor's principal value of largest size. A coupling is the size of eQVzz/h, for the isotope's tabulated quadrupole moment Q (Stone, IAEA, INDC(NDS)-0833, 2021). A site's number counts its element's sites in the structure's order.", "Spin–orbit coupling is left out, which can move the gradients at and beside In and Sn. In our tests it moved some heavy elements' by next to nothing, and Bi's in Bi₂Se₃ by over half.", "The remaining notes are on the crystal's structure and ground state.", "r²SCAN puts grey tin, the reference for Sn, about 0.1 eV per atom too far below white tin, the metal (against the real difference in Mehl et al., arXiv:2010.07168). So a metal's formation energy can be about 0.1 eV too high for each Sn atom, as our fit to measured intermetallics also finds, with a wide scatter. That changes its energy above the hull only where elemental Sn is a competing phase."], "caution": "Some of these results are doubtful; see the notes after them.", "values": {"sites": {"Mg": {"Vzz_1e21_V_per_m2": 0.22, "asymmetry": 0.56, "isotope": "25Mg", "quadrupole_coupling_size_MHz": 1.07, "highest_NQR_line_MHz": 0.305}, "In": {"Vzz_1e21_V_per_m2": 1.77, "asymmetry": 0.08, "Vzz_axis": "at right angles to c", "isotope": "115In", "quadrupole_coupling_size_MHz": 33.0, "highest_NQR_line_MHz": 5.5}, "Sn1": {"Vzz_1e21_V_per_m2": 8.21, "asymmetry": 0.0}, "Sn2": {"Vzz_1e21_V_per_m2": 8.85, "asymmetry": 0.02}}}, "structure": {"cell": {"a": 11.868, "c": 4.547}, "sites": [["Mg", "8h", 0.1453, 0.2264, 0], ["In", "8h", 0.0862, 0.6123, 0], ["Sn", "2a", 0, 0, 0], ["Sn", "8h", 0.2988, 0.4479, 0]], "relaxed_in": "r²SCAN", "starting_structure": "a calculated one from the Alexandria database"}, "ground_state": {"method": "r²SCAN", "program": "dft", "energy_above_hull_meV_per_atom": 120, "magnetic_order": "none"}, "notes_on_the_results": {"notes": ["At In, a coarser mesh of k-points changes the gradient by 7%.", "Among the atoms of In, Vzz lies along 2 different directions.", "By Löwdin's projections, In's p orbital along the axis of Vzz holds 0.69 electrons, and the two across it 0.72 each on average. These counts move charge from anions to cations, so they compare only between sites with like neighbours, and to about 0.03 electron. In our tests an imbalance of under 0.2 electron followed the gradient poorly.", "At Mg, Sn1 and Sn2, a coarser mesh of k-points may change the gradient by up to a quarter, or by 0.04 × 10²¹ V/m² where it is small."]}, "run_times": {"this_property": ["r²SCAN single point with electric field gradients, 2 runs (13 atoms): 7 s (324 k-points) and 12 s (648 k-points) on 16 vCPUs (AMD EPYC).", "r²SCAN single point (13 atoms, 324 k-points): 15 s on 16 vCPUs (AMD EPYC).", "Together these used 9.1 vCPU-minutes."]}}